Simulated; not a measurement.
{"property": "core-level binding energies and their shifts (XPS)", "surface": "bare InAs(110)", "species": "What this step leaves on the surface.", "step": "Dissociative adsorption, on bare InAs(110): MeOH dissociates at a bond to H", "equation": "MeOH → OMe* + H*", "notation": "A star marks what is bound to the surface.", "molecules": ["MeOH, methanol"], "structure_from": "r²SCAN+rVV10 in our DFT code relaxed it, after a search with a learned potential. In that functional the step's energy is -0.17 eV, where a negative one is downhill. That doesn't show that the step occurs, and the product may have lower forms.", "series": ["Core levels after a step on several surfaces: MeOH dissociates at a bond to H, changing the surface", "Core levels after a step on bare InAs(110): HY dissociates at a bond to H, changing the molecule HY"], "slab": "The slab was cut from the bulk crystal, with 5 atomic layers and a bare, relaxed back. The lowest 2 are held. Here its cell has 30 In, 30 As, C, O and 4 H in all, on 1.57 nm², which makes 0.64 of the added species per nm².", "definition": "A binding energy is the energy that takes one electron out of that atom's core shell, with the other electrons relaxed and the nuclei held, as in the main line of an X-ray photoelectron spectrum (XPS). It counts from the clean face's vacuum level, with the substrate's own lines held where they are on the clean face, as spectra are aligned in practice. A measured spectrum counts from the sample's Fermi level, and so lies several eV lower, so it's the distances between the lines here, the substrate's included, that compare with one. A shift is this line less the other, so that a positive one is a higher binding energy. Its initial-state part is the change in the depth of the shell's Kohn–Sham level without a hole, and its final-state part is the rest, which is negative where the hole is better screened. Satellites, multiplets and vibrations are left out.", "method": "Plane-wave PAW DFT in VASP 6.6.1, in r²SCAN, HSE06 and PBEsol, all on that one structure, with a cutoff of 450 eV, real-space projectors, Gaussian smearing of 0.05 eV, a shifted 2×2 mesh, and the Coulomb kernel cut off across the vacuum. The PAW files are In_d, As_GW, C, O and H. Each energy is the difference of two self-consistent total energies, with and without the hole (ΔSCF). The hole is spherical and has no spin, and the rest of the core is frozen. The runs have no spin. The electron leaves the slab. Our own classical correction turns the thin slab, with a hole in every cell, into a thick solid with one hole. It treats the hole as a charge in a layered dielectric (after Komsa and Pasquarello, Phys. Rev. Lett. 110, 095505, 2013), whose permittivity is the slab's own answer to a field in r²SCAN. With a hole the bands' fillings are held, with few or no empty bands, so VASP's warnings of too few bands and of their order are expected. The energy is minimised until a step gains under 3 meV, or for at most 16 steps (twice, if those still gain over 30), in PBEsol from the ground state's orbitals, and then in each other functional from the last one's. That aims at the state which grows out of the ground state, though where the hole pulls an empty level down, electrons can drift into it. HSE06 took one point of that mesh, plus r²SCAN's change from there to the whole mesh. Charges are Bader's, from critic2, and count the hole's own. They're only a rough guide to a shift, since a hole makes its atom's basin swell, and the border between two atoms of one element moves easily. So a species' gain of Bader electrons overstates what the hole draws from the slab, most of all where its atom is bonded to the surface. A bond here is a distance within about 0.4 Å of the sum of two covalent radii.", "scale": "The calculation gives only differences, so each functional is made to match one measured line of each element, which no shift depends on: O 1s at 539.9 eV in H2O gas (as given by Ozaki et al., 2016); C 1s at 290.84 eV in CH4 gas (as given by Wang and Chong, 2025); In 3d5/2 at 443.9 eV from the Fermi level in indium (as given by the X-Ray Data Booklet), with HSE06 made to match r²SCAN on InMe3 gas instead; As 3d5/2 at 41.7 eV from the Fermi level in arsenic (as given by the X-Ray Data Booklet), with HSE06 made to match r²SCAN on AsH3 gas instead. ", "known_errors": "Our lab check was on bare and ended faces of Si, Ge, diamond and SiC, small organic molecules on Si and Ge, and bare III–V faces. r²SCAN missed 31 measured shifts between two lines of one element in one sample by 0.12 eV on average, or 25% of their mean size (HSE06 by 0.12 eV and PBEsol by 0.14 eV), and by 0.6 at most, and had the right sign in 24 of the 25 of 0.2 eV or more. It missed 6 distances between lines of unlike elements by 0.17 eV on average, or 0.06% (HSE06 by 0.16 eV and PBEsol by 0.24 eV), and by 0.3 at most. In a change of those from one species or surface to another it missed by 0.23 eV, or 25% of the changes' mean size. That met our own marks. It had no case like this one, with such a species on this sort of substrate, so these values' errors may be larger. The scale of In and As is set in a metallic crystal, and carries over to other materials less well. On such scales r²SCAN's binding energies of gases were off from measurements by -0.1 to +0.1 eV for Sn, -1.2 to -0.3 eV for Ti, -1.1 to -0.3 eV for Cr, +0.3 to +0.4 eV for Fe and +0.2 to +0.9 eV for Co (at most 0.3%), and no other element was tested. A distance between such a line and another element's has that error too, and shifts between like compounds should be surer. On the molecules by which we chose the PAW files, r²SCAN's shifts differed on average from those of all-electron PySCF, whose whole core relaxes, by 0.03 eV for O (2%; 8 molecules; 0.05 eV in the final-state part alone), 0.05 eV for C (1%; 10 molecules; 0.03 eV in the final-state part alone), 0.04 eV for In (2%; 3 molecules; 0.08 eV in the final-state part alone) and 0.07 eV for As (3%; 3 molecules; 0.03 eV in the final-state part alone). In tests on a few insulators and semiconductors, a line moved by 0.03 eV on average and 0.16 at most with the holes twice as far apart, at the same coverage (21 holes, in PBEsol); by 0.03 eV on average and 0.10 at most with a thicker slab (9 holes, in PBEsol); by 0.01 eV on average and 0.08 at most with a finer k-mesh (15 holes, in PBEsol); by 0.03 eV on average and 0.13 at most with a cutoff of 600 eV and exact projectors (9 holes, in r²SCAN). Between our thin slabs of one compound, the distance of the substrate's own lines from each other varies by up to about 0.4 eV (0.7 in SrTiO₃). No shift of a surface species from a free molecule was checked against measurements, and such a one also has the error of the face's vacuum level. The lines are for this coverage, and include the field of the species in the other cells. In three PBEsol tests outside metals, a quarter of the coverage moved a line by 0.14 to 0.37 eV, or 14 to 27% of the species' change to the vacuum level. A line also depends on its structure: bonds 0.02 Å shorter moved one molecule's Hf 4f by 0.22 eV.", "substrate": {"about": "Its own lines are of a hole on one atom near the clean slab's middle, which is only 5 Å under its outermost atoms, moved by their initial-state shifts to the mean of that element's atoms there.", "binding_energy_eV": {"In 3d5/2": {"r²SCAN": 449.02, "HSE06": 448.98, "PBEsol": 448.92}, "As 3d5/2": {"r²SCAN": 45.34, "HSE06": 45.39, "PBEsol": 45.45}}, "electronic_permittivity_in_the_slab's_middle_in_r²SCAN": 12.2, "change_of_the_vacuum_level_from_the_clean_face's_in_r²SCAN_eV": 0.02}, "lines": [{"line": "O 1s", "atom": "O1", "which_is": "O in CH3O, bonded to C, and to In of the surface", "atoms_like_it_with_itself": 1, "bond_lengths_ang": {"C": [1.41], "surface In": [2.02]}, "height_over_the_clean_face's_outermost_heavy_atom_ang": 1.1, "binding_energy_eV": {"r²SCAN": 534.44, "HSE06": 534.35, "PBEsol": 534.6}, "shifts": [{"from": "free MeOH's O bonded to H and C", "eV": {"r²SCAN": -4.66, "HSE06": -4.75, "PBEsol": -4.58}, "initial-state_part_in_r²SCAN_eV": -1.13, "final-state_part_in_r²SCAN_eV": -3.53}], "in_r²SCAN": {"bader_charge_without_and_with_the_hole_e": [-1.18, -0.71], "species'_gain_of_bader_electrons_with_the_hole": 0.31, "correction_for_the_hole's_images_already_included_eV": 2.14}}, {"line": "C 1s", "atom": "C2", "which_is": "C in CH3O, bonded to 3 H and O", "atoms_like_it_with_itself": 1, "bond_lengths_ang": {"H": [1.1, 1.1, 1.1], "O": [1.41]}, "height_over_the_clean_face's_outermost_heavy_atom_ang": 2.3, "binding_energy_eV": {"r²SCAN": 290.0, "HSE06": 289.96, "PBEsol": 289.97}, "shifts": [{"from": "free MeOH's C bonded to 3 H and O", "eV": {"r²SCAN": -2.5, "HSE06": -2.56, "PBEsol": -2.51}, "initial-state_part_in_r²SCAN_eV": -0.48, "final-state_part_in_r²SCAN_eV": -2.02}], "in_r²SCAN": {"bader_charge_without_and_with_the_hole_e": [0.61, -0.55], "species'_gain_of_bader_electrons_with_the_hole": 0.2, "correction_for_the_hole's_images_already_included_eV": 2.34}}, {"line": "In 3d5/2", "atom": "In3", "which_is": "surface In bonded to 3 As, and to O of the species", "atoms_like_it_with_itself": 1, "bond_lengths_ang": {"As": [2.61, 2.62, 2.75], "species O": [2.02]}, "height_over_the_clean_face's_outermost_heavy_atom_ang": -0.3, "binding_energy_eV": {"r²SCAN": 448.77, "HSE06": 448.75, "PBEsol": 448.7}, "shifts": [{"from": "the substrate's own line", "eV": {"r²SCAN": -0.25, "HSE06": -0.23, "PBEsol": -0.21}, "initial-state_part_in_r²SCAN_eV": -0.59, "final-state_part_in_r²SCAN_eV": 0.34}], "in_r²SCAN": {"bader_charge_without_and_with_the_hole_e": [1.08, 1.24], "correction_for_the_hole's_images_already_included_eV": 1.91}}, {"line": "As 3d5/2", "atom": "As4", "which_is": "surface As bonded to H and 3 In", "atoms_like_it_with_itself": 1, "bond_lengths_ang": {"H": [1.51], "In": [2.63, 2.66, 2.75]}, "height_over_the_clean_face's_outermost_heavy_atom_ang": -0.4, "binding_energy_eV": {"r²SCAN": 45.97, "HSE06": 46.01, "PBEsol": 45.99}, "shifts": [{"from": "the substrate's own line", "eV": {"r²SCAN": 0.63, "HSE06": 0.62, "PBEsol": 0.54}, "initial-state_part_in_r²SCAN_eV": 0.23, "final-state_part_in_r²SCAN_eV": 0.4}], "in_r²SCAN": {"bader_charge_without_and_with_the_hole_e": [-0.35, -0.4], "correction_for_the_hole's_images_already_included_eV": 1.87}}], "agreement_of_the_functionals": {"shifts_whose_sign_they_agree_on": 4, "shifts_whose_sign_they_disagree_on": 0, "their_mean_span": "0.09 eV, or 5% of the shifts' mean size"}, "clean_face's_top_atoms'_binding_energies_in_r²SCAN_eV": ["As bonded to 3 In, 0.0 Å deep: 45.21", "In bonded to 3 As, 0.7 Å deep: 449.32"], "structure": {"about": "In Å, with z along the outward normal. The atoms with lines are numbered, and the rest of the species and the slab's nearest atoms follow.", "cell_ang": [[12.903, 0.0, 0.0], [0.0, 12.165, 0.0], [0.0, 0.0, 23.0]], "atoms": ["O1 0.00 0.00 0.00", "C2 -0.80 0.06 1.15", "In3 -0.20 1.40 -1.44", "As4 2.19 2.76 -1.56", "H -1.87 -0.05 0.93", "H -0.53 -0.77 1.82", "H -0.67 1.00 1.72", "H 2.37 3.72 -0.40", "As -2.08 3.19 -1.08", "As 0.10 -0.09 -3.58", "In 4.60 1.75 -1.88", "In 2.24 4.48 -3.59", "As -2.06 -2.91 -1.13"]}, "run_times": ["the ground state of a slab in VASP, in PBEsol and then r²SCAN, with its answer to a field (66 atoms): 844 s on 16 vCPUs (Intel Xeon).", "the ground state of a slab in VASP, in PBEsol and then r²SCAN and then HSE06 (66 atoms): 1,349 s on 16 vCPUs (Intel Xeon).", "a core hole of a slab in VASP, in PBEsol and then r²SCAN, 4 runs (66 atoms): 372 to 774 s each on 16 vCPUs (AMD EPYC, Intel Xeon).", "a core hole of a slab in VASP, in PBEsol and then r²SCAN and then HSE06, 4 runs (66 atoms): 851 to 1,067 s each on 16 vCPUs (AMD EPYC, Intel Xeon)."]}